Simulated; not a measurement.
{"formula": "Y2OCl2", "space_group": "C2/m", "property": "band gap", "method": {"name": "HSE06, without phonons or spin–orbit coupling", "program": "dft", "known_error": "We have no test on such magnets, and in our tests on 44 magnetic insulators of 3d metals HSE06 missed the measured gap by 0.7 eV on average."}, "notes": ["The remaining notes are on the crystal's structure and ground state.", "r²SCAN+rVV10 can choose the wrong magnetic order, or give one to a crystal that really has none."], "structure": {"cell": {"a": 18.514, "b": 3.809, "c": 6.633, "beta": 96.61}, "sites": [["Y", "4i", 0.1715, 0, 0.3806], ["Y", "4i", 0.3249, 0, 0.099], ["O", "4i", 0.2038, 0, 0.0698], ["Cl", "4i", 0.0836, 0, 0.6878], ["Cl", "4i", 0.422, 0, 0.8033]], "relaxed_in": "r²SCAN+rVV10", "starting_structure": "a calculated one from the Alexandria database"}, "values": {"band_gap_eV": 0.7, "gap_type": null, "least_direct_gap_eV": null}, "ground_state": {"method": "r²SCAN+rVV10", "program": "dft", "energy_above_hull_meV_per_atom": 35, "band_gap_eV": 0.57, "magnetic_order": "ferrimagnetic"}, "notes_on_the_results": {"notes": ["Whether the gap is direct is left open, since the calculated cell, of 20 atoms, is nearly 2 copies of a smaller one, whose bands it folds together.", "The remaining notes are on the crystal's structure and ground state.", "Each spin is spread over several atoms or lies between them. The spin density's absolute value adds up to 0.88 μB per formula unit, and the moments within atomic spheres, without their signs, to 0.08. The state that counts as parallel spins has a net moment of 1.01 μB per formula unit."]}, "run_times": {"this_property": ["HSE06 single point with band energies (20 atoms, 24 k-points, bands at 9 k-points, spin-polarised): 2.7 min on 16 vCPUs (Intel Xeon)."]}}